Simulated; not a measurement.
{"formula": "C7H7KO6S", "space_group": "P-1", "property": "Bader charges", "method": {"name": "r²SCAN+rVV10, with Bader's analysis of the density", "program": "our DFT code", "known_error": "In our tests on over 100 crystals, our DFT code's and VASP's mean charges of an element differed by 0.01 e in the median, and by about 0.3 e at most, in perchlorates, where our DFT code's match a calculation with all the electrons."}, "notes": ["Sites are numbered by element in the order of the structure's list, and are given only where an element's atoms differ by 0.05 e or more.", "A Bader charge is not an oxidation state: in a salt it's usually smaller, and in an alloy it also counts how the atoms share the space.", "Our own script averages the atoms' charges, and gives any maximum of the density on a bond between two like atoms of a non-metal or metalloid to those atoms.", "The remaining notes are on the crystal's structure and ground state.", "The gap in r²SCAN+rVV10 is typically 20 to 30% too narrow, by our tests."], "caution": "The crystal's structure or ground state is in some doubt; see the notes after the results.", "values": {"mean_charges_e": {"K": 0.9, "H": 0.33, "C": 0.2, "O": -1.33, "S": 3.39}, "charges_of_unlike_sites_e": {"H1": 0.1, "H2": 0.09, "H3": 0.1, "H4": 0.65, "H5": 0.63, "H6": 0.09, "H7": 0.62, "C1": -0.02, "C2": 0.0, "C3": 1.67, "C4": -0.2, "C5": -0.01, "C6": -0.02, "C7": -0.01, "O1": -1.26, "O2": -1.42, "O3": -1.42, "O4": -1.23, "O5": -1.42, "O6": -1.24}, "mean_basin_volumes_Å3": {"K": 19.9, "H": 4.1, "C": 9.4, "O": 17.7, "S": 5.1}}, "structure": {"cell": {"a": 5.941, "b": 6.537, "c": 12.358, "alpha": 92.8, "beta": 96.39, "gamma": 106.06}, "sites": [["K", "2i", 0.1013, 0.3149, 0.1086], ["H", "2i", 0.1899, 0.8581, 0.2483], ["H", "2i", 0.3358, 0.3584, 0.4679], ["H", "2i", 0.3585, 0.8747, 0.4417], ["H", "2i", 0.4066, 0.8323, 0.7132], ["H", "2i", 0.4204, 0.7381, 0.8746], ["H", "2i", 0.5081, 0.3822, 0.6636], ["H", "2i", 0.4781, 0.0114, 0.1302], ["C", "2i", 0.0208, 0.7539, 0.4981], ["C", "2i", 0.0755, 0.8082, 0.3103], ["C", "2i", 0.1172, 0.7603, 0.6147], ["C", "2i", 0.1683, 0.2651, 0.7183], ["C", "2i", 0.1696, 0.8167, 0.4186], ["C", "2i", 0.2232, 0.3157, 0.5312], ["C", "2i", 0.3187, 0.3271, 0.6397], ["O", "2i", 0.0072, 0.2959, 0.3137], ["O", "2i", 0.1511, 0.0988, 0.9062], ["O", "2i", 0.253, 0.4832, 0.907], ["O", "2i", 0.3508, 0.8314, 0.6331], ["O", "2i", 0.4639, 0.7056, 0.1406], ["O", "2i", 0.5247, 0.85, 0.8386], ["S", "2i", 0.2867, 0.2851, 0.8578]], "relaxed_in": "r²SCAN+rVV10", "starting_structure": "a measured one from the Crystallography Open Database"}, "ground_state": {"method": "r²SCAN+rVV10", "program": "our DFT code", "energy_above_hull_meV_per_atom": 145, "magnetic_order": "none"}, "notes_on_the_results": {"notes": ["The remaining notes are on the crystal's structure and ground state.", "Its volume ends 6% smaller than in the measured structure from which it began."]}, "run_times": {"this_property": ["Our DFT code, r²SCAN+rVV10 single point with Bader charges (44 atoms, 100 k-points): 34 s on 16 vCPUs (AMD EPYC)."]}}